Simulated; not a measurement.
{"series": "Knocking atoms off bare amorphous InGaZnO₄, then modified (added HCl: 1 in the cell, or 0.9 per nm²), along the normal", "what_changes": "the kicked atoms", "about": "These values are gathered from the members' own records, and the series may have further members that aren't given here. A pair of members is compared in the methods that have both. The methods disagree on it if two put it in opposite orders, each by more than any stated margin, and it's otherwise too close to tell if one is within that margin. Signs are counted likewise. A percentage is null where the mean size is within the margin. Agreement between methods doesn't show that they're right.", "quantities": [{"quantity": "the least kick that takes it off, in eV", "methods_and_checks": ["Molecular dynamics in r²SCAN in VASP, on few k-points, with each threshold found to within 3%. Where surfaces are compared, each has one site, chosen for its few bonds to the host, and beside a foreign atom if any is. It needn't be the easiest site. A group's atoms all get the same velocity, and the threshold for a recoil of just one of them could be quite different. A sample was searched again in other functionals. Three thresholds in r²SCAN were checked against electron-beam damage. A threshold's largest part is the energy to free an atom, which was checked by 24 elements' cohesive energies, without zero-point or spin–orbit terms. In r²SCAN those are a mean of 0.36 eV (6%) off, and the differences between elements 0.51 eV (25%), of which 94% have the right sign. The three thresholds meet the marks that were set beforehand, and those differences miss theirs, of 20%. Neither check has a surface of this sort, so it's unchecked."], "members": [{"member": "Cl from atom 93, with 2 bonds to Zn", "note": "Its own record lists doubts.", "r²SCAN": 4.74}, {"member": "ZnCl from atom 81, with 4 bonds to O and Zn", "r²SCAN": 9.36}]}, {"quantity": "the frozen removal energy, in eV", "methods_and_checks": ["In VASP, on few k-points. The energy to take the kicked atoms far away with every atom frozen, theirs and the slab's, as single points on the r²SCAN structure. The slab and the free atoms are each neutral, and each the lowest that a few starting spins led to. The other methods start from r²SCAN's electronic states, and only rVV10 has long-range dispersion. Nothing relaxes, so it's more than a desorption energy. It can't be measured."], "members": [{"member": "Cl from atom 93, with 2 bonds to Zn", "note": "Its own record lists doubts.", "r²SCAN": 4.67, "r²SCAN+rVV10": 4.77, "PBEsol": 4.57, "RPBE": 4.02, "HSE06": 4.66}, {"member": "ZnCl from atom 81, with 4 bonds to O and Zn", "r²SCAN": 7.06, "r²SCAN+rVV10": 7.35, "PBEsol": 6.95, "RPBE": 5.39, "HSE06": 6.77}], "agreement": {"margin": 0.1, "all methods": {"on_each_member's_sign": {"agree": 2, "disagree": 0}, "on_each_pair's_order": {"agree": 1, "disagree": 0}}, "r²SCAN+rVV10 against r²SCAN": {"on_each_member's_sign": {"agree": 2, "disagree": 0}, "on_each_pair's_order": {"agree": 1, "disagree": 0}, "mean_difference": 0.195, "mean_absolute_difference_as_percent_of_the_mean_size": 3.3, "mean_absolute_difference_in_changes_between_members_as_percent_of_their_mean_size": 7.9}, "PBEsol against r²SCAN": {"on_each_member's_sign": {"agree": 2, "disagree": 0}, "on_each_pair's_order": {"agree": 1, "disagree": 0}, "mean_difference": -0.105, "mean_absolute_difference_as_percent_of_the_mean_size": 1.8, "mean_absolute_difference_in_changes_between_members_as_percent_of_their_mean_size": 0.4}, "RPBE against r²SCAN": {"on_each_member's_sign": {"agree": 2, "disagree": 0}, "on_each_pair's_order": {"agree": 1, "disagree": 0}, "mean_difference": -1.16, "mean_absolute_difference_as_percent_of_the_mean_size": 19.8, "mean_absolute_difference_in_changes_between_members_as_percent_of_their_mean_size": 42.7}, "HSE06 against r²SCAN": {"on_each_member's_sign": {"agree": 2, "disagree": 0}, "on_each_pair's_order": {"agree": 1, "disagree": 0}, "mean_difference": -0.15, "mean_absolute_difference_as_percent_of_the_mean_size": 2.6, "mean_absolute_difference_in_changes_between_members_as_percent_of_their_mean_size": 11.7}}}]}